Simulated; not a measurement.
{"formula": "Nb2CoIrSn2", "space_group": "Pm", "property": "elastic stiffness", "method": {"name": "r²SCAN, from the stresses under strains of about 1% with the atoms relaxed, at 0 K", "program": "dft", "known_error": "In our tests of r²SCAN on semiconductors and insulators without moments, the bulk modulus was typically 6% from the measured one (167 crystals), and the shear modulus 4%, mostly too high (57)."}, "notes": ["The constants are the independent ones, in Voigt's notation, with x along a and y in the plane of a and b.", "The first three moduli are a polycrystal's, as Hill's means of Reuss's and Voigt's bounds, and they give the sound speeds and the Debye temperature. The hydrostatic bulk modulus is a single crystal's, in the limit of zero pressure. The minimum conductivity is Cahill's estimate of what vibrations alone would carry in the same solid fully disordered, at high temperature, and isn't the crystal's.", "An elastically stable crystal can still have unstable vibrations.", "The values leave out spin–orbit coupling.", "The remaining notes are on the crystal's structure and ground state.", "r²SCAN puts the magnetic metals Cr, Fe and Co too low in energy beside many of their compounds, so one that has been made can seem unstable, most of all where that element is among its competing phases.", "In an intermetallic compound, boride, carbide or silicide of a transition metal, the gap in r²SCAN can be too wide as well as too narrow."], "structure": {"cell": {"a": 7.45, "b": 4.292, "c": 14.236, "beta": 99.85}, "sites": [["Nb", "1a", 0, 0, 0], ["Nb", "1a", 0.2431, 0, 0.7512], ["Nb", "1a", 0.4915, 0, 0.5023], ["Nb", "1a", 0.7454, 0, 0.2426], ["Nb", "1b", 0.0027, 0.5, 0.503], ["Nb", "1b", 0.2442, 0.5, 0.243], ["Nb", "1b", 0.499, 0.5, 0.0032], ["Nb", "1b", 0.7554, 0.5, 0.7545], ["Co", "1a", 0.1848, 0, 0.5648], ["Co", "1a", 0.6858, 0, 0.0622], ["Co", "1a", 0.939, 0, 0.8156], ["Co", "1b", 0.1853, 0.5, 0.0608], ["Ir", "1a", 0.4317, 0, 0.3089], ["Ir", "1b", 0.4359, 0.5, 0.815], ["Ir", "1b", 0.6857, 0.5, 0.5658], ["Ir", "1b", 0.9347, 0.5, 0.3092], ["Sn", "1a", 0.1228, 0, 0.3807], ["Sn", "1a", 0.3697, 0, 0.1172], ["Sn", "1a", 0.6352, 0, 0.8799], ["Sn", "1a", 0.8835, 0, 0.6308], ["Sn", "1b", 0.1163, 0.5, 0.8782], ["Sn", "1b", 0.3624, 0.5, 0.6245], ["Sn", "1b", 0.6225, 0.5, 0.3754], ["Sn", "1b", 0.8713, 0.5, 0.1167]], "relaxed_in": "r²SCAN", "starting_structure": "a calculated one from the Open Quantum Materials Database"}, "values": {"bulk_modulus_GPa": 176, "shear_modulus_GPa": 79.2, "young_modulus_GPa": 207, "poisson_ratio": 0.3, "elastically_stable": true, "elastic_constants_GPa": {"C11": 279, "C12": 125, "C13": 127, "C22": 276, "C23": 125, "C33": 278, "C44": 84.0, "C55": 84.0, "C66": 76.5, "C15": 5.8, "C25": -3.0, "C35": 0.9, "C46": -5.9}, "density_g_per_cm3": 9.99, "hydrostatic_bulk_modulus_GPa": 176, "bulk_modulus_bounds_GPa": [176, 176], "shear_modulus_bounds_GPa": [79.0, 79.4], "universal_anisotropy_index": 0.03, "bulk_over_shear_modulus": 2.22, "young_moduli_along_x_y_z_GPa": [200, 199, 200], "linear_compressibilities_along_x_y_z_per_TPa": [1.87, 1.93, 1.87], "longitudinal_sound_speed_km_per_s": 5.31, "transverse_sound_speed_km_per_s": 2.82, "mean_sound_speed_km_per_s": 3.15, "debye_temperature_K": 353, "minimum_lattice_thermal_conductivity_W_per_m_K": 0.86}, "ground_state": {"method": "r²SCAN", "program": "dft", "energy_above_hull_meV_per_atom": 20, "magnetic_order": "none"}, "run_times": {"this_property": ["r²SCAN relaxation in a fixed cell for the elastic constants, 8 runs (24 atoms, 120 k-points): from 2.6 min to 6.2 min (both of those: 4 steps) on 16 vCPUs (Intel Xeon), summing to 31 min."]}}